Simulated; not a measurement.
{"title": "On fluorinated bixbyite In₂O₃(111), with 3.4 F per nm², AlCl(CH₃)₂ hands one CH₃ to one In atom, and leaves with one of the surface's halogen atoms", "sort": "barrier of a ligand exchange", "process": "A model of a step in thermal atomic layer etching. Materials and reagents are varied systematically, so this pair needn't be a known or workable etch.", "equation": "F* + AlCl(CH₃)₂ → CH₃* + AlFCl(CH₃)", "notation": "A star marks what is bound to the surface. Each gas is the one written molecule, though some would condense or form dimers, as those of Al and Ga do strongly.", "surface": "fluorinated bixbyite In₂O₃(111), with 3.4 F per nm². The reacting atom is one of the top In atoms, chosen for its bonds to F. It starts with 3 O and 3 F as neighbours, of which no F is terminal. Only paths that hand the ligand to that atom were searched.", "series": [{"series": "On fluorides and fluorinated surfaces, AlCl(CH₃)₂ hands one CH₃ to a metal atom, and leaves with one of the surface's halogen atoms", "what_changes": "the surface", "here": "fluorinated bixbyite In₂O₃(111), with 3.4 F per nm²"}, {"series": "On fluorinated bixbyite In₂O₃(111), with 3.4 F per nm², a reagent hands one CH₃ to one In atom, and leaves with one of the surface's halogen atoms", "what_changes": "the reagent", "here": "AlCl(CH₃)₂"}, {"series": "On fluorinated bixbyite In₂O₃(111), with 3.4 F per nm², a compound of Al hands one CH₃ to one In atom, and leaves with one of the surface's halogen atoms", "what_changes": "the ligands that stay", "here": "AlCl(CH₃)₂"}, {"series": "On fluorinated bixbyite In₂O₃(111), with 3.4 F per nm², AlCl(CH₃)₂ hands one CH₃ after another to one In atom", "what_changes": "the number that the atom has already", "here": 0}], "method": {"slab": "The slab was cut from the bulk crystal, with 3 trilayers, of which the lowest is held. Some of the top layer's O were each exchanged for two F, at places that were sought with the learned potential PET-MAD and ranked in r²SCAN+rVV10. Its back has the same ending, which is held too. For this record DFT relaxed all but the 43 held atoms of the slab's 126 (In₄₈O₆₆F₁₂), in a periodic cell of 14.32 by 14.32 Å at 120° (1.78 nm²) that is 25 Å high.", "dft": "Plane-wave PAW DFT, with a cutoff of 570 eV (around which the plane waves fade out), a 2×2 mesh of k-points shifted from Γ by 0.5 and 0.5 of a step, Gaussian smearing of 0.02 eV and a dipole correction. Each gas is one molecule in a box, at the same cutoff. Structures were converged on r²SCAN+rVV10's own forces, to 0.03 eV/Å unless a doubt says otherwise, by our optimiser, in which a learned potential only chooses the next point. Each energy is then a single point with a search for lower electronic states, magnetic ones included. The values in HSE06-D3(BJ), rev-vdW-DF2, RPBE and ωB97M-V are such single points on r²SCAN+rVV10's structures, and not those methods' own minima or saddles. RPBE has no dispersion term, so can put a state that dispersion binds, as it does a large adsorbed molecule, far too high.", "search": "Paths were searched with the potential PET-MAD (PET-MAD-S 1.6, learned from r²SCAN without spin), with D3(BJ) added. From 24 choices of reacting atoms it relaxed 249 poses with the bonds half made, tried to climb from 43 of them to saddles, and drove the bonds from 20 other starts, and found 36 paths, repeats included. The choices were of these sorts: Al goes to a bridging F of the same In atom; Al goes to a bridging F that isn't bonded to that In atom. 6 of the lowest paths were then tried in DFT. The record gives one that runs downhill from the gas if there is one, and otherwise the lowest, preferring those without side reactions. Each saddle has a negative curvature in DFT, and was followed down on both sides. A lower path, or another reaction altogether, may exist. Any barrier between the gas and the path's start wasn't searched for in DFT. Where a path's products lie above its saddle, it was ranked mostly by their energy in the potential. The potential also searched for deeper bound states, from about 30 starts in which the ligand had already passed. In r²SCAN+rVV10, none had a rise to the products over 0.1 eV above the path's largest.", "zero_point_terms": "They are harmonic, from the vibrations of 19 atoms at and around the reacting bonds, with all the others held.", "warnings": "The optimiser's points go through the program's interface for dynamics, which can warn of a trajectory's energy whenever the search jumps to an unrelated structure. A real change of electronic state at a given structure shows against its single point, and is then listed as a doubt."}, "known_errors": ["This sort missed our check against the temperatures at which chlorosilanes begin to exchange Cl for F on fluoride powders, which tests only an order. Over 14 cases, the path's highest point over the free reagent in r²SCAN+rVV10 put 16 of 22 like pairs (73%) in the measured order, where the mark was 75% and chance gives 50%. No other reagent or sort of surface was tested. Si(CH₃)₄, which doesn't react, lay above SiCl₄ on 5 of the 5 fluorides that have both values, where the mark was 5 of 6. No single step's measured barrier was found.", "A search with twice the effort and another seed led DFT to a highest saddle or a product over 0.1 eV lower in 8 of 28 repeated cases (by up to 1.19 eV), and to another sort of outcome in 3. On bare oxides alone, it found a lower one in 4 of 7. A finer k-mesh changed 14 cases' energies by 0.003 eV on average (0.4% of their mean size), and by at most 0.01.", "Molecules and crystals passed our check of the changes between like cases, against measured or tabulated enthalpies, which include the vibrations that these energies lack. r²SCAN+rVV10's mean errors, with their shares of the enthalpies' mean size, were 0.17 eV (5%) for 19 sublimations of halides, 0.10 eV (9%) for 13 gaseous dimers and adducts, 0.31 eV (33%) for 9 gas reactions that each exchange two to four F for Cl (half of it from InF₃ alone) and 0.33 eV (35%) for 4 reactions that form gaseous acetylacetonates. In the first two groups its values mostly lie above the enthalpies. On r²SCAN+rVV10's structures the four shares were 4, 8, 50 and 52% in HSE06-D3(BJ); 11, 10, 39 and 46% in rev-vdW-DF2; 43, 42, 41 and 53% in RPBE; 4, 5, 35 and 24% in ωB97M-V.", "Energies are electronic ones, extrapolated to no smearing, with no zero-point, thermal or entropy terms and no spin–orbit coupling. They hold for this slab and coverage, and the slab's size wasn't varied for this case."], "doubts": ["Some of these results are doubtful; see the notes after them."], "reacting_bonds": {"site_and_mechanism": "Al goes to a bridging F of the same In atom", "bonds_to_form": ["C129–In102", "Al127–F121"], "bonds_to_break": ["Al127–C129"], "bonds_free_to_break_or_stay": ["F121–In102"]}, "outcome": "Two saddles were found on the path. The step's largest rise is from the path's end to the products apart.", "values": [{"quantity": "barrier", "definition": "The energy of saddle 1 less that of the adsorbed complex. It's the path's largest rise from a minimum to a later saddle. The path itself starts 1.10 eV above the latter, and no barrier between those two was calculated.", "eV": {"r²SCAN+rVV10": 1.75, "HSE06-D3(BJ)": 1.77, "rev-vdW-DF2": 1.6, "RPBE": 1.66, "ωB97M-V": 1.74}, "agreement": "The slab's 4 methods with dispersion span 0.17 eV, or 10% of r²SCAN+rVV10's value.", "zero_point_term_to_add_eV": {"r²SCAN+rVV10": 0.01}}, {"quantity": "saddle's energy from the gas", "definition": "The energy of saddle 1 less that of the reactants apart. It's negative where the saddle lies below the gas's level.", "eV": {"r²SCAN+rVV10": -0.6, "HSE06-D3(BJ)": -0.69, "rev-vdW-DF2": -0.37, "RPBE": 0.65, "ωB97M-V": -0.6}, "agreement": "The slab's 4 methods with dispersion agree on the sign, and span 0.32 eV, or 53% of r²SCAN+rVV10's value. RPBE, without dispersion, has the opposite sign to r²SCAN+rVV10.", "zero_point_term_to_add_eV": {"r²SCAN+rVV10": 0.06}}, {"quantity": "reverse barrier", "definition": "The energy of saddle 1 less that of the path's end. It's the largest such rise on the way back from the path's end.", "eV": {"r²SCAN+rVV10": 2.39, "HSE06-D3(BJ)": 2.45, "rev-vdW-DF2": 2.25, "RPBE": 2.18, "ωB97M-V": 2.39}, "agreement": "The slab's 4 methods with dispersion span 0.20 eV, or 8% of r²SCAN+rVV10's value.", "zero_point_term_to_add_eV": {"r²SCAN+rVV10": -0.03}}, {"quantity": "largest rise", "definition": "Each method's own largest rise from one state to a later one, between the reactants and the products, among the states that it calculated. In r²SCAN+rVV10 it's from the path's end to the products apart.", "eV": {"r²SCAN+rVV10": 3.07, "HSE06-D3(BJ)": 3.11, "rev-vdW-DF2": 2.58, "RPBE": 1.67, "ωB97M-V": 3.02}, "agreement": "The slab's 4 methods with dispersion span 0.53 eV, or 17% of r²SCAN+rVV10's value.", "zero_point_term_to_add_eV": {"r²SCAN+rVV10": -0.09}}, {"quantity": "adsorption energy", "definition": "The energy of the adsorbed complex less that of the reactants apart. It's negative where the gas binds. That state is a chemically bound adduct, with Al127–F125 formed. Only places near the reacting sites were searched.", "eV": {"r²SCAN+rVV10": -2.35, "HSE06-D3(BJ)": -2.46, "rev-vdW-DF2": -1.96, "RPBE": -1.02, "ωB97M-V": -2.33}, "agreement": "The slab's 4 methods with dispersion agree on the sign, and span 0.50 eV, or 21% of r²SCAN+rVV10's value. RPBE, without dispersion, has the same sign as r²SCAN+rVV10.", "zero_point_term_to_add_eV": {"r²SCAN+rVV10": 0.05}}, {"quantity": "reaction energy", "definition": "The energy of the products apart less that of the reactants apart. It's negative where the step releases energy. The surface after was relaxed from this path's end, and may not be in its lowest form.", "eV": {"r²SCAN+rVV10": 0.07, "HSE06-D3(BJ)": -0.03, "rev-vdW-DF2": -0.04, "RPBE": 0.13, "ωB97M-V": 0.03}, "agreement": "The slab's 4 methods with dispersion disagree on the sign, and span 0.11 eV. RPBE, without dispersion, has the same sign as r²SCAN+rVV10.", "zero_point_term_to_add_eV": {"r²SCAN+rVV10": 0.0}}, {"quantity": "reaction energy before anything leaves", "definition": "The energy of the path's end less that of the reactants apart.", "eV": {"r²SCAN+rVV10": -2.99, "HSE06-D3(BJ)": -3.14, "rev-vdW-DF2": -2.62, "RPBE": -1.54, "ωB97M-V": -2.99}, "agreement": "The slab's 4 methods with dispersion agree on the sign, and span 0.52 eV, or 17% of r²SCAN+rVV10's value. RPBE, without dispersion, has the same sign as r²SCAN+rVV10.", "zero_point_term_to_add_eV": {"r²SCAN+rVV10": 0.09}}, {"quantity": "desorption energy of what leaves", "definition": "The energy of the products apart less that of the path's end. It includes the surface's relaxation afterwards, and no barrier to it was searched for.", "eV": {"r²SCAN+rVV10": 3.07, "HSE06-D3(BJ)": 3.11, "rev-vdW-DF2": 2.58, "RPBE": 1.67, "ωB97M-V": 3.02}, "agreement": "The slab's 4 methods with dispersion agree on the sign, and span 0.53 eV, or 17% of r²SCAN+rVV10's value. RPBE, without dispersion, has the same sign as r²SCAN+rVV10.", "zero_point_term_to_add_eV": {"r²SCAN+rVV10": -0.09}}], "rate_constants": {"about": "log₁₀ of rates in s⁻¹ over one saddle at one site, by harmonic transition-state theory. Each takes its method's energies, and r²SCAN+rVV10's quantum vibrations of the atoms that the zero-point terms cover, with those under 50 cm⁻¹ raised to that. The spread is that of the methods with dispersion. It isn't the whole error, since tunnelling, other paths, anharmonic motion and the other atoms' entropy are left out. None is given where a barrier is too low for the theory, or from a molecule that the method binds by under 3kT. They haven't been checked against measurements, and aren't rates of growth or etching.", "tables": [{"of": "From the adsorbed complex over saddle 1. The molecule can desorb instead, so this doesn't rank gases by how readily they react. The products lie above this saddle, so the whole step can be far slower.", "rates": [{"celsius": 150, "log10_per_second": {"r²SCAN+rVV10": -8.5, "HSE06-D3(BJ)": -8.8, "rev-vdW-DF2": -6.7, "RPBE": -7.5, "ωB97M-V": -8.4}, "spread_in_decades": 2.1}, {"celsius": 250, "log10_per_second": {"r²SCAN+rVV10": -4.6, "HSE06-D3(BJ)": -4.8, "rev-vdW-DF2": -3.1, "RPBE": -3.7, "ωB97M-V": -4.4}, "spread_in_decades": 1.7}, {"celsius": 350, "log10_per_second": {"r²SCAN+rVV10": -1.8, "HSE06-D3(BJ)": -2.0, "rev-vdW-DF2": -0.6, "RPBE": -1.2, "ωB97M-V": -1.7}, "spread_in_decades": 1.4}]}, {"of": "Backwards from the path's end over saddle 1. The molecule can desorb instead, so this doesn't rank gases by how readily they react.", "rates": [{"celsius": 150, "log10_per_second": {"r²SCAN+rVV10": -15.3, "HSE06-D3(BJ)": -16.1, "rev-vdW-DF2": -13.7, "RPBE": -12.9, "ωB97M-V": -15.4}, "spread_in_decades": 2.4}, {"celsius": 250, "log10_per_second": {"r²SCAN+rVV10": -9.9, "HSE06-D3(BJ)": -10.5, "rev-vdW-DF2": -8.6, "RPBE": -8.0, "ωB97M-V": -10.0}, "spread_in_decades": 1.9}, {"celsius": 350, "log10_per_second": {"r²SCAN+rVV10": -6.2, "HSE06-D3(BJ)": -6.8, "rev-vdW-DF2": -5.2, "RPBE": -4.6, "ωB97M-V": -6.3}, "spread_in_decades": 1.6}]}]}, "notes": ["Where two minima follow each other on the path, the saddle between them wasn't located. They can differ in conformation or in bonding.", "The bond Al127–F121 is already made at the path's start, so the reagent is chemically bound there, and any barrier to that bond's forming is unknown."], "states": {"about": "All of these are r²SCAN+rVV10's, unless a key names another method. An atom's number is its place in the cell, and a bonded neighbour is any atom within about 1.3 times the sum of the covalent radii, which at a saddle can be a mere contact. Energies count from the surface before the step, with any arriving gas far away. An imaginary wavenumber is from DFT's curvature along a direction that the optimiser's model gave, so its size is a lower limit. Stiff vibrations are the harmonic ones above 1300 cm⁻¹, of the atoms around the reacting bonds alone. A slab's gap and edges are those of the whole thin slab at its k-points, surface states and underside included, so they aren't the material's own. Those points omit Γ, so they can overstate even the slab's gap, and serve only to compare states. Where a molecule has no bound empty level, its LUMO is a state of its box. The dipole is the whole cell's, and is positive where its positive end is on top.", "in_order": [{"state": "the surface before the step", "is": "a minimum", "lengths_Å": {"F121–In102": 2.22}, "bonded_neighbours_Å": {"In102": "O85 2.11, O86 2.11, O84 2.11, F122 2.22, F123 2.22, F121 2.22", "F121": "In102 2.22, In109 2.29, In100 2.44"}, "bader_charges_e": {"In102": 2.03, "F121": -0.78}, "gap_eV": {"r²SCAN+rVV10": 1.99, "HSE06-D3(BJ)": 2.96}, "band_edges_from_the_vacuum_eV": {"r²SCAN+rVV10": {"highest_filled": -7.25, "lowest_empty": -5.26}, "HSE06-D3(BJ)": {"highest_filled": -7.94, "lowest_empty": -4.98}}, "dipole_e_Å": 0.04}, {"state": "the arriving gas", "is": "a molecule of AlC₂H₆Cl", "lengths_Å": {"Al127–C129": 1.94}, "bonded_neighbours_Å": {"Al127": "C133 1.94, C129 1.94, Cl128 2.11", "C129": "H130 1.09, H132 1.09, H131 1.09, Al127 1.94"}, "bader_charges_e": {"Al127": 2.36, "C129": -0.77}, "homo_lumo_gap_eV": {"r²SCAN+rVV10": 5.82, "HSE06-D3(BJ)": 6.49}}, {"state": "the adsorbed complex", "is": "a minimum off the path, the lowest that was found with the gas whole, which may lie at another site", "energy_eV": -2.35, "lengths_Å": {"Al127–C129": 1.94, "Al127–F125": 1.77, "Cl128–In96": 2.62}, "bonded_neighbours_Å": {"In96": "O112 2.11, O95 2.13, O93 2.22, O73 2.26, O90 2.28, Cl128 2.62", "F125": "Al127 1.77, In109 2.17", "Al127": "F125 1.77, C129 1.94, C133 1.96, Cl128 2.30", "Cl128": "Al127 2.30, In96 2.62", "C129": "H130 1.09, H132 1.09, H131 1.09, Al127 1.94"}, "bader_charges_e": {"In96": 1.92, "F125": -0.89, "Al127": 2.44, "Cl128": -0.77, "C129": -0.74, "sum over the atoms from the gas": 0.14}, "gap_eV": {"r²SCAN+rVV10": 1.52, "HSE06-D3(BJ)": 2.4}, "dipole_e_Å": -0.02, "other_bonds_since_the_reactants": "In96–Cl128 and F125–Al127 formed, and In105–F125 parted"}, {"state": "the path's start", "is": "a minimum", "energy_eV": -1.25, "lengths_Å": {"C129–In102": 4.1, "Al127–F121": 1.85, "Al127–C129": 1.94, "F121–In102": 2.23}, "other_bonds_since_the_reactants": "In100–Cl128 formed, and In100–F121 parted"}, {"state": "intermediate 1", "is": "a minimum", "energy_eV": -0.61, "lengths_Å": {"C129–In102": 2.39, "Al127–F121": 1.78, "Al127–C129": 2.07, "F121–In102": 2.7}}, {"state": "saddle 1", "is": "a saddle", "energy_eV": -0.6, "lengths_Å": {"C129–In102": 2.27, "Al127–F121": 1.75, "Al127–C129": 2.16, "F121–In102": 2.85}, "angles_deg": {"Al127–C129–In102": 102, "F121–In102–C129": 68, "C129–Al127–F121": 95, "In102–F121–Al127": 94}, "imaginary_wavenumber_per_cm": 63, "bonded_neighbours_Å": {"In102": "O85 2.11, O86 2.14, O84 2.14, C129 2.27, F122 2.50, F123 2.52", "F121": "Al127 1.75, In109 2.38, In100 2.45", "Al127": "F121 1.75, C133 1.93, C129 2.16, Cl128 2.10", "C129": "H132 1.09, H130 1.10, H131 1.10, Al127 2.16, In102 2.27"}, "bader_charges_e": {"In102": 1.81, "F121": -0.9, "Al127": 2.47, "C129": -0.67}, "gap_eV": {"r²SCAN+rVV10": 2.01, "HSE06-D3(BJ)": 2.98}, "dipole_e_Å": 0.21}, {"state": "intermediate 2", "is": "a minimum", "energy_eV": -0.73, "lengths_Å": {"C129–In102": 2.2, "Al127–F121": 1.73, "Al127–C129": 2.37, "F121–In102": 3.47}}, {"state": "saddle 2", "is": "a saddle", "energy_eV": -0.63, "lengths_Å": {"C129–In102": 2.18, "Al127–F121": 1.71, "Al127–C129": 2.92, "F121–In102": 3.43}, "angles_deg": {"Al127–C129–In102": 122, "F121–In102–C129": 52, "C129–Al127–F121": 66, "In102–F121–Al127": 117}, "imaginary_wavenumber_per_cm": 69, "bonded_neighbours_Å": {"In102": "O85 2.11, O86 2.17, O84 2.17, C129 2.18, F122 2.49, F123 2.51", "F121": "Al127 1.71, In109 2.28", "Al127": "F121 1.71, C133 1.91, Cl128 2.08", "C129": "H132 1.09, H131 1.09, H130 1.09, In102 2.18"}, "bader_charges_e": {"In102": 1.73, "F121": -0.89, "Al127": 2.44, "C129": -0.34}, "gap_eV": {"r²SCAN+rVV10": 2.02, "HSE06-D3(BJ)": 2.98}, "dipole_e_Å": 0.32}, {"state": "the path's end", "is": "a minimum", "energy_eV": -2.99, "lengths_Å": {"C129–In102": 2.18, "Al127–F121": 1.73, "Al127–C129": 4.47, "F121–In102": 4.43}, "bonded_neighbours_Å": {"In102": "O85 2.11, O86 2.18, O84 2.18, C129 2.18, F122 2.40, F123 2.46", "F121": "Al127 1.73, In109 2.21", "Al127": "F125 1.71, F121 1.73, C133 1.92, Cl128 2.21", "C129": "H130 1.09, H132 1.09, H131 1.09, In102 2.18"}, "bader_charges_e": {"In102": 1.76, "F121": -0.88, "Al127": 2.51, "C129": -0.4}, "gap_eV": {"r²SCAN+rVV10": 2.04, "HSE06-D3(BJ)": 3.0}, "dipole_e_Å": 0.25, "other_bonds_since_the_reactants": "In96–Cl128 and F125–Al127 formed, and In100–F121 and In109–F125 parted"}, {"state": "the surface after the step", "is": "a minimum", "lengths_Å": {"C129–In102": 2.2}, "stiff_vibrations_per_cm": [1405, 1463, 2970, 3042, 3087], "bonded_neighbours_Å": {"In102": "O85 2.12, O84 2.18, O86 2.18, C129 2.20, F122 2.39, F123 2.40", "C129": "H132 1.09, H131 1.10, H130 1.10, In102 2.20"}, "bader_charges_e": {"In102": 1.79, "C129": -0.42}, "gap_eV": {"r²SCAN+rVV10": 2.02, "HSE06-D3(BJ)": 2.98}, "band_edges_from_the_vacuum_eV": {"r²SCAN+rVV10": {"highest_filled": -7.12, "lowest_empty": -5.1}, "HSE06-D3(BJ)": {"highest_filled": -7.81, "lowest_empty": -4.83}}, "dipole_e_Å": 0.17}, {"state": "the leaving gas", "is": "a molecule of AlCH₃ClF", "lengths_Å": {"Al127–F121": 1.64}, "stiff_vibrations_per_cm": [1442, 1446, 3031, 3100, 3124], "bonded_neighbours_Å": {"F121": "Al127 1.64", "Al127": "F121 1.64, C133 1.92, Cl128 2.09"}, "bader_charges_e": {"F121": -0.89, "Al127": 2.44}, "homo_lumo_gap_eV": {"r²SCAN+rVV10": 6.89, "HSE06-D3(BJ)": 7.41}}]}, "structures": {"about": "Positions in Å of the reacting groups and the atoms that hold them, with the vacuum along +z. The minima and saddles are r²SCAN+rVV10's. The slab is periodic in its plane, so two bonded atoms may be printed a cell apart.", "the path's start": "O84 15.99 0.96 12.29; O85 14.34 -1.97 12.26; O86 12.71 1.00 12.40; In96 13.96 6.04 12.99; In100 12.56 3.11 13.20; In102 14.35 -0.08 13.12; In109 16.28 2.93 13.45; F121 14.86 1.45 14.65; F122 12.68 -0.97 14.28; F123 15.93 -1.07 14.32; F125 16.59 4.77 14.65; Al127 14.57 1.76 16.45; Cl128 13.29 3.48 15.89; C129 13.54 0.25 17.12; H130 14.00 -0.71 16.88; H131 13.46 0.30 18.22; H132 12.52 0.22 16.74; C133 16.30 2.33 17.12; H134 17.03 1.52 17.09; H135 16.72 3.18 16.57; H136 16.22 2.65 18.16", "saddle 1": "O84 15.91 0.97 12.45; O85 14.34 -1.87 12.40; O86 12.73 0.96 12.44; In96 13.98 6.03 12.96; In100 12.55 3.09 13.07; In102 14.32 -0.04 13.46; In109 16.28 2.97 13.37; F121 14.33 2.54 14.67; F122 12.27 -1.15 14.37; F123 16.37 -1.18 14.38; F125 16.52 4.77 14.62; Al127 14.42 1.91 16.30; Cl128 12.61 2.41 17.25; C129 14.33 -0.17 15.73; H130 15.28 -0.05 16.27; H131 13.44 0.07 16.33; H132 14.24 -1.25 15.71; C133 16.16 2.31 17.04; H134 16.97 1.95 16.40; H135 16.29 3.39 17.15; H136 16.29 1.86 18.03", "saddle 2": "O84 15.93 0.97 12.40; O85 14.33 -1.86 12.40; O86 12.69 0.98 12.40; In96 13.97 6.02 12.95; In100 12.53 3.09 13.04; In102 14.31 -0.02 13.45; In109 16.29 2.96 13.34; F121 14.69 3.03 14.97; F122 12.30 -1.15 14.39; F123 16.32 -1.18 14.40; F125 16.64 4.77 14.69; Al127 15.12 3.02 16.62; Cl128 13.54 3.74 17.75; C129 14.31 0.42 15.59; H130 15.31 0.78 15.87; H131 13.50 1.09 15.87; H132 14.16 -0.54 16.09; C133 16.91 2.61 17.17; H134 17.48 2.15 16.37; H135 17.42 3.53 17.46; H136 16.91 1.94 18.04", "the path's end": "O84 15.97 0.91 12.29; O85 14.33 -1.83 12.36; O86 12.62 0.97 12.32; In96 13.99 6.04 13.06; In100 12.48 3.08 13.01; In102 14.28 0.03 13.35; In109 16.25 2.79 13.28; F121 15.78 3.75 15.21; F122 12.40 -1.06 14.36; F123 16.20 -1.12 14.36; F125 17.38 5.81 15.36; Al127 16.05 5.15 16.20; Cl128 14.38 6.50 15.69; C129 14.34 1.13 15.22; H130 15.35 1.40 15.55; H131 13.69 2.01 15.31; H132 13.96 0.39 15.92; C133 16.31 4.76 18.07; H134 17.04 3.96 18.19; H135 16.69 5.63 18.61; H136 15.39 4.45 18.56"}, "notes_on_the_results": {"doubts": ["The path's start lies 1.10 eV above the adsorbed complex. No path up to it was converged, so a higher saddle may lie there.", "Intermediate 1 lies 0.64 eV above the path's start. No path up to it was converged, so a higher saddle may lie there.", "In the adsorbed complex, from which the barrier counts, the gas is bonded to In96 and F125 and not to the reacting site. In r²SCAN+rVV10 1.10 eV of that value is its move from there to the path's start."]}, "run_times": ["search for a molecule's low forms with the learned potential OrbMol-v2, 2 runs (7 to 10 atoms): 16 to 21 s each on 8 vCPUs (AMD EPYC).", "search for the step's paths with the learned potential PET-MAD and D3(BJ) (136 atoms): 7,589 s on 16 vCPUs (AMD EPYC).", "r²SCAN+rVV10 relaxation, with the learned potential PET-MAD choosing the steps, 10 runs (126 to 136 atoms): 103 to 555 s each on 16 vCPUs (AMD EPYC, Intel Xeon).", "r²SCAN+rVV10 single point, with a search for lower electronic states, 16 runs (126 to 136 atoms): 194 to 396 s each on 16 vCPUs (AMD EPYC).", "r²SCAN+rVV10 relaxation of a molecule in the DFT code, with the learned potential PET-MAD choosing the steps, 3 runs (7 to 10 atoms): 19 to 35 s each on 8 vCPUs (AMD EPYC).", "r²SCAN+rVV10 single point of a molecule in the DFT code, with a search for lower electronic states, 5 runs (7 to 10 atoms): 25 to 54 s each on 8 vCPUs (AMD EPYC).", "r²SCAN+rVV10 search for saddles and their ends in the DFT code, with the learned potential PET-MAD choosing the steps (136 atoms): 5,511 s on 16 vCPUs (AMD EPYC).", "rev-vdW-DF2 single point of a molecule in the DFT code, with a search for lower electronic states, 4 runs (7 to 10 atoms): 18 to 37 s each on 8 vCPUs (AMD EPYC).", "RPBE single point of a molecule in the DFT code, with a search for lower electronic states, 4 runs (7 to 10 atoms): 11 to 24 s each on 8 vCPUs (AMD EPYC).", "HSE06-D3(BJ) single point of a molecule in the DFT code, with a search for lower electronic states, 4 runs (7 to 10 atoms): 32 to 46 s each on 8 vCPUs (AMD EPYC).", "ωB97M-V single point of a molecule in the DFT code, with a search for lower electronic states, 2 runs (7 to 10 atoms): 50 to 86 s each on 8 vCPUs (AMD EPYC).", "rev-vdW-DF2 single point, with a search for lower electronic states, 3 runs (126 to 129 atoms): 131 to 174 s each on 16 vCPUs (AMD EPYC).", "RPBE single point, with a search for lower electronic states, 3 runs (126 to 129 atoms): 143 to 242 s each on 16 vCPUs (AMD EPYC).", "HSE06-D3(BJ) single point, with a search for lower electronic states, 3 runs (126 to 129 atoms): 31 to 39 s each on one H200.", "ωB97M-V single point, with a search for lower electronic states, 3 runs (126 to 129 atoms): 95 to 111 s each on one H200.", "rev-vdW-DF2 single points on 5 structures in the DFT code, with a search for lower electronic states (136 atoms): 1,334 s on 16 vCPUs (AMD EPYC).", "RPBE single points on 5 structures in the DFT code, with a search for lower electronic states (136 atoms): 937 s on 16 vCPUs (AMD EPYC).", "HSE06-D3(BJ) single points on 5 structures in the DFT code, with a search for lower electronic states (136 atoms): 191 s on one H200.", "ωB97M-V single points on 5 structures in the DFT code, with a search for lower electronic states (136 atoms): 567 s on one H200.", "r²SCAN+rVV10 force constants by finite differences in the DFT code, 6 runs (126 to 136 atoms): 1,439 to 4,443 s each on 16 vCPUs (AMD EPYC).", "r²SCAN+rVV10 force constants by finite differences in the DFT code, 2 runs (7 to 10 atoms): 189 to 241 s each on 8 vCPUs (AMD EPYC).", "search for bound states with the learned potential PET-MAD and D3(BJ) (136 atoms): 298 s on 16 vCPUs (Intel Xeon).", "search for low forms with the learned potential PET-MAD and D3(BJ) (129 atoms): 1,470 s on 16 vCPUs (AMD EPYC).", "r²SCAN+rVV10 relaxation of a molecule in the DFT code, with the learned potential OrbMol-v2 choosing the steps, 2 runs (7 to 10 atoms): 19 to 20 s each on 16 vCPUs (AMD EPYC).", "a run of the DFT code that needed more memory, 2 runs (7 to 10 atoms): 33 to 47 s each on 8 vCPUs (AMD EPYC).", "ωB97M-V single point of a molecule in the DFT code, with a search for lower electronic states, 2 runs (7 to 10 atoms): 16 to 17 s each on one H200."]}